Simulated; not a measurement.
{"formula": "Hg4TeS3", "space_group": "Pmn2_1", "property": "electric field gradients and quadrupole couplings", "method": {"name": "r²SCAN+rVV10", "program": "dft", "known_error": "These runs use's own PAW data, which differ from the ground state's."}, "notes": ["The gradients are for atoms at rest. Vzz is the tensor's principal value of largest size. A coupling is the size of eQVzz/h, for the isotope's tabulated quadrupole moment Q (Stone, IAEA, INDC(NDS)-0833, 2021). A site's number counts its element's sites in the structure's order.", "Spin–orbit coupling is left out, which can move the gradients at and beside Hg and Te. In our tests it moved some heavy elements' by next to nothing, and Bi's in Bi₂Se₃ by over half."], "caution": "Some of these results are doubtful; see the notes after them.", "values": {"sites": {"Hg1": {"Vzz_1e21_V_per_m2": -8.17, "asymmetry": 0.65, "Vzz_axis": "towards a neighbouring S", "isotope": "201Hg", "quadrupole_coupling_size_MHz": 76.4, "highest_NQR_line_MHz": 40.8}, "Hg2": {"Vzz_1e21_V_per_m2": -4.4, "asymmetry": 0.74, "Vzz_axis": "along a", "isotope": "201Hg", "quadrupole_coupling_size_MHz": 41.2, "highest_NQR_line_MHz": 22.4}, "Hg3": {"Vzz_1e21_V_per_m2": -5.13, "asymmetry": 0.78, "Vzz_axis": "at 16° to its shortest bond (to S)", "isotope": "201Hg", "quadrupole_coupling_size_MHz": 48.0, "highest_NQR_line_MHz": 26.4}, "Te": {"Vzz_1e21_V_per_m2": 3.06, "asymmetry": 0.55}, "S1": {"Vzz_1e21_V_per_m2": -2.34, "asymmetry": 0.67, "isotope": "33S", "quadrupole_coupling_size_MHz": 3.92, "highest_NQR_line_MHz": 2.1}, "S2": {"Vzz_1e21_V_per_m2": -1.39, "asymmetry": 0.43, "isotope": "33S", "quadrupole_coupling_size_MHz": 2.34, "highest_NQR_line_MHz": 1.2}}}, "structure": {"cell": {"a": 8.534, "b": 7.395, "c": 7.014}, "sites": [["Hg", "2a", 0, 0.1493, 0], ["Hg", "2a", 0, 0.8071, 0.4663], ["Hg", "4b", 0.2368, 0.656, 0.9555], ["Te", "2a", 0, 0.1641, 0.5985], ["S", "2a", 0, 0.8191, 0.0993], ["S", "4b", 0.2459, 0.3345, 0.0929]], "relaxed_in": "r²SCAN+rVV10", "starting_structure": "a calculated one from the Alexandria database"}, "ground_state": {"method": "r²SCAN+rVV10", "program": "dft", "energy_above_hull_meV_per_atom": 46, "magnetic_order": "none"}, "notes_on_the_results": {"notes": ["At Te, S1 and S2, a coarser mesh of k-points may change the gradient by up to a quarter, or by 0.04 × 10²¹ V/m² where it is small.", "We haven't compared a gradient at Hg1, Hg2 and Hg3 with measurement, so the known error doesn't cover it.", "The remaining notes are on the crystal's structure and ground state.", "The ground state's bands, in r²SCAN+rVV10, touch or overlap only slightly, and that functional can close a real gap."]}, "run_times": {"this_property": ["r²SCAN+rVV10 single point with electric field gradients (16 atoms, 420 k-points): 3.0 min on 4 vCPUs (Intel Xeon).", "r²SCAN+rVV10 single point with electric field gradients on a coarser k-mesh as a check (16 atoms, 200 k-points): 2.6 min on 4 vCPUs (Intel Xeon).", "Together these used 22 vCPU-minutes."]}}